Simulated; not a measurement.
{"formula": "CaAl12O19", "space_group": "P6_3/mmc", "property": "effective masses", "method": {"name": "r²SCAN without spin–orbit coupling or phonons, as the bare bands' conductivity masses, averaged over each edge's carriers at 300 K", "program": "The DFT code and BoltzTraP2 26.3.1", "known_error": "In our tests against HSE06 with spin–orbit coupling, r²SCAN's mean masses were 8% off for the electrons of 12 semiconductors and 13% off for the holes of nine, which were mostly too light."}, "notes": ["A carrier's mass is the harmonic mean over directions.", "The distance to the next band is the least at one k-point, among the states within 0.1 eV of the edge.", "Values are capped at 50 mₑ. A heavier mass is only rough, and the interpolation's noise can make it far too light.", "The remaining notes are on the crystal's structure and ground state.", "The gap in r²SCAN is typically 20 to 30% too narrow, by our tests."], "values": {"electron_mass_mₑ": 0.45, "electron_masses_by_direction_mₑ": {"in the ab plane": 0.42, "along c": 0.54}, "electron_density_of_states_mass_mₑ": 0.45, "effective_density_of_conduction_states_at_300_K_per_cm3": 7.6e+18, "conduction_bottom_at": "Γ", "distance_to_the_next_conduction_band_eV": 0.08, "hole_mass_mₑ": 1.8, "hole_masses_by_direction_mₑ": {"in the ab plane": 1.2, "along c": "over 50"}, "hole_density_of_states_mass_mₑ": 2.6, "effective_density_of_valence_states_at_300_K_per_cm3": 1.1e+20, "valence_top_at": "Γ", "distance_to_the_next_valence_band_eV": 0.0}, "structure": {"cell": {"a": 5.562, "c": 21.818}, "sites": [["Ca", "2c", "1/3", "2/3", 0.25], ["Al", "2a", 0, 0, 0], ["Al", "2b", 0, 0, 0.25], ["Al", "4f", "1/3", "2/3", 0.5283], ["Al", "4f", "1/3", "2/3", 0.6912], ["Al", "12k", 0.1683, 0.3366, 0.1095], ["O", "4e", 0, 0, 0.1502], ["O", "4f", "1/3", "2/3", 0.0546], ["O", "6h", 0.8184, 0.6368, 0.25], ["O", "12k", 0.155, 0.31, 0.5523], ["O", "12k", 0.4966, 0.9932, 0.1494]], "relaxed_in": "r²SCAN", "starting_structure": "a calculated one from the Materials Project"}, "ground_state": {"method": "r²SCAN", "program": "dft", "energy_above_hull_meV_per_atom": 2, "magnetic_order": "none"}, "notes_on_the_results": {"notes": ["Holes, whose edge lies at Γ: 1.17 mₑ in the ab plane and 3200 along c, with a harmonic mean of 1.76. Their density-of-states mass, with all bands and valleys, is 2.61 mₑ. Two bands meet at the edge."]}, "run_times": {"this_property": ["r²SCAN single point with band energies, 6 runs (64 atoms, 32 k-points): from 24 s (bands at 20 k-points) to 3.3 min (bands at 320 k-points) on 16 vCPUs, summing to 8.2 min.", "BoltzTraP2, band interpolation and Boltzmann transport (64 atoms, 7 bands, 107 irreducible k-points): 7 s on 4 vCPUs (Intel Xeon).", "Together these used 2.2 vCPU-hours."]}}